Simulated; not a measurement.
{"formula": "ScMgAu4", "space_group": "C2/m", "property": "Mössbauer parameters", "of": {"nucleus": "197Au"}, "method": {"name": "r²SCAN", "program": "dft", "known_error": "Those of linear gold(I) were 11 to 38% too small, and those of square-planar gold(III) up to 1.9 mm/s off, most of all where the measured one is near zero."}, "notes": ["Spin–orbit coupling is left out, which can move the gradients at and beside Au. In our tests it moved some heavy elements' by next to nothing, and Bi's in Bi₂Se₃ by over half.", "The line was fitted to shifts from −1.47 to +2.45 mm/s, so one outside that range may be further off."], "values": {"sites": {"Au1": {"isomer_shift_mm_per_s": null, "quadrupole_splitting_mm_per_s": -1.46, "Vzz_1e21_V_per_m2": -13.6, "asymmetry": 0.28, "Vzz_axis": "along its bonds to Au and Sc"}, "Au2": {"isomer_shift_mm_per_s": null, "quadrupole_splitting_mm_per_s": -1.44, "Vzz_1e21_V_per_m2": -13.5, "asymmetry": 0.11, "Vzz_axis": "along its bonds to Au and Mg"}}}, "structure": {"cell": {"a": 9.413, "b": 3.551, "c": 6.937, "beta": 111.18}, "sites": [["Sc", "2a", 0, 0, 0], ["Mg", "2c", 0, 0, 0.5], ["Au", "4i", 0.3367, 0, 0.1709], ["Au", "4i", 0.3389, 0, 0.6673]], "relaxed_in": "r²SCAN", "starting_structure": "a calculated one from the Alexandria database"}, "ground_state": {"method": "r²SCAN", "program": "dft", "energy_above_hull_meV_per_atom": 13, "magnetic_order": "none"}, "notes_on_the_results": {"notes": ["The parameters are for atoms at rest. Velocities are for the γ ray of 77.3 keV. The splitting has the sign of eQVzz, for the ground level's tabulated quadrupole moment Q of +547 mb (Stone, IAEA, INDC(NDS)-0833, 2021). A site's number counts its element's sites in the structure's order.", "At Au1 the isomer shift comes out as +3.61 mm/s.", "At Au2 the isomer shift comes out as +3.39 mm/s.", "By Löwdin's projections in the DFT code, Au1's d orbitals hold 9.72 electrons, and dxy + dx²−y² − (dxz + dyz)/2 − dz² is +0.03, with z along the axis of Vzz; Au2's d orbitals hold 9.74 electrons, and dxy + dx²−y² − (dxz + dyz)/2 − dz² is 0.00, with z along the axis of Vzz. These counts move charge from anions to cations, so they compare only between sites with like neighbours, and to about 0.03 electron. A positive imbalance makes Vzz more positive, but uneven p orbitals, which aren't counted, often outweigh it.", "The isomer shift is against a source in Pt, from the density at the nucleus by a straight line that is fitted to the measured shifts of 12 sites. It misses those by nearly a fifth of their range, so the shift isn't given as a value."]}, "run_times": {"this_property": ["r²SCAN single point with electric field gradients (6 atoms, 3,840 k-points): 59 s on 16 vCPUs (Intel Xeon).", "r²SCAN single point with electric field gradients on a coarser k-mesh as a check (6 atoms, 1,728 k-points): 96 s on 4 vCPUs (Intel Xeon).", "r²SCAN single point (6 atoms, 945 k-points): 44 s on 4 vCPUs (AMD EPYC).", "Together these used 25 vCPU-minutes."]}}